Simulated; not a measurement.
{"formula": "Mg4Ag15In", "space_group": "P4/mmm", "property": "Bader charges", "method": {"name": "r²SCAN, with Bader's analysis of the density", "program": "our DFT code", "known_error": "In our tests on over 100 crystals, our DFT code's and VASP's mean charges of an element differed by 0.01 e in the median, and by about 0.3 e at most, in perchlorates, where our DFT code's match a calculation with all the electrons."}, "notes": ["Sites are numbered by element in the order of the structure's list, and are given only where an element's atoms differ by 0.05 e or more.", "A Bader charge is not an oxidation state: in a salt it's usually smaller, and in an alloy it also counts how the atoms share the space.", "Our own script averages the atoms' charges, and gives any maximum of the density on a bond between two like atoms of a non-metal or metalloid to those atoms.", "Electrons between the atoms, as in an electride, count as an atom's unless the density has a maximum there."], "structure": {"cell": {"a": 4.132, "c": 20.677}, "sites": [["Mg", "2g", 0, 0, 0.2025], ["Mg", "2g", 0, 0, 0.4008], ["Ag", "1c", 0.5, 0.5, 0], ["Ag", "2e", 0, 0.5, 0.5], ["Ag", "2h", 0.5, 0.5, 0.2023], ["Ag", "2h", 0.5, 0.5, 0.4008], ["Ag", "4i", 0, 0.5, 0.1032], ["Ag", "4i", 0, 0.5, 0.3017], ["In", "1a", 0, 0, 0]], "relaxed_in": "r²SCAN", "starting_structure": "a calculated one from the Alexandria database"}, "values": {"mean_charges_e": {"Mg": 1.57, "Ag": -0.45, "In": 0.43}, "charges_of_unlike_sites_e": {"Ag1": -0.16, "Ag2": -0.53, "Ag3": -0.51, "Ag4": -0.51, "Ag5": -0.33, "Ag6": -0.53}, "mean_basin_volumes_Å3": {"Mg": 6.2, "Ag": 20.7, "In": 18.3}}, "ground_state": {"method": "r²SCAN", "program": "our DFT code", "energy_above_hull_meV_per_atom": 5, "magnetic_order": "none"}, "run_times": {"this_property": ["Our DFT code, r²SCAN single point with Bader charges (20 atoms, 676 k-points): 58 s on 16 vCPUs (Intel Xeon)."]}}